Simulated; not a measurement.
{"fragment": "Ru(acac)(CO)", "formula": "RuC6H7O3", "abbreviations": {"acac": "acetylacetonate, C5H7O2"}, "face": "CsCl-type RuSi(110)", "about": "Part of a network of reactions for the thermal atomic layer deposition of RuSi on itself. The slab was cut from the crystal at rev-vdW-DF2's lattice (a = 2.931 Å), and is 6.3 Å thick, with its lowest 50% of atoms held and Ru and Si outermost. In rev-vdW-DF2 it had the lowest surface energy of 8 endings of 5 low-index faces that aren't polar, each in its smallest cell, at chemical potentials midway between those of the film's equilibria with its two neighbouring solids. In rev-vdW-DF2's tests of this slab with Cl, CO and an adatom, a finer k-mesh than the energies' moved an energy of adsorption by up to 0.03 eV (1.5%), a wider cell (where the site was the same) by 0.02 eV (1.1%), and more held layers by 0.04 eV (2.2%), where the percentages are of those energies' mean size. The film is taken to be this form of the crystal, though it may grow in another, or be amorphous.", "method": "Plane-wave PAW DFT. rev-vdW-DF2 made the structures and vibrations, from starts that learned potentials proposed, and r²SCAN+rVV10, optB88-vdW and RPBE are single points on those structures. optB88-vdW is close kin to rev-vdW-DF2, so their agreement shows little, and RPBE has no dispersion, so it binds large fragments too weakly. A star marks what is adsorbed. Each fragment is alone in its cell on a clean face, where a film that grows is crowded and rough. Energies are electronic, with no zero-point energy unless they say so. The slab is Ru56Si56, with its lowest 56 atoms held, in a cell of 1.70 nm² by 25 Å, with a dipole correction. Its k-mesh is 2×2 shifted for structures and 3×3 for energies, which are extrapolated from a Gaussian smearing of 0.2 eV. Each energy had a search for lower electronic states. rev-vdW-DF2's also tested for a magnet, and the other methods have spin only where it found one. Free molecules and solids were relaxed in rev-vdW-DF2 too, in cells and meshes of their own, and each method has one cutoff for them and the slab. Atoms count as bonded within 1.22 times the sum of their covalent radii plus 0.1 Å, and hollows of different stacking aren't told apart. Wavenumbers are with the slab held still, so by the reduced mass the stretch of a bond to one of its atoms is too low, by up to about half where that atom is much the lighter.", "search": "The learned potential PET-MAD relaxed 112 starts, which were made by docking it at random sites. It then tried 96 changes to the lowest. Another learned potential relaxed 144 more starts. DFT relaxed 4 of the proposed structures.", "known_errors": ["Against 9 binding energies of H, O and small molecules on Ru, Rh and Ir, derived from measurements, the mean absolute error was 0.33 eV (29% of the mean size) in rev-vdW-DF2, 0.49 (43%) in r²SCAN+rVV10, 0.33 (29%) in optB88-vdW and 0.29 (25%) in RPBE. In rev-vdW-DF2, all of them were too strong. RPBE's error is mostly that of NH₃ and two alkanes, which it binds too weakly or not at all. In rev-vdW-DF2, 7 differences between them of over 0.2 eV (0.61 on average) were 25% off, and 100% had the right sign. So rev-vdW-DF2 missed our pass mark (0.2 eV and 25%, with differences under 50% off and 85% right in sign). Trends between faces are barely tested. No measured case had a halogen, a precursor or a large ligand, or was on Mo or a compound.", "In all 26 whole reactions that were checked against tabulated enthalpies (of metal halides, carbonyls and RuO₄), all four methods put the way from the gaseous precursor to the film too far uphill, by a mean 1.6 to 1.9 eV a molecule (47% to 57% of the mean size). Their spread doesn't show this error, and how it's shared among the steps is unknown.", "A random 75 early fragments were searched again, about three times as hard and from another seed. In rev-vdW-DF2 that found a state over 0.1 eV lower (3% of a mean formation energy) in 6 of them, by at most 0.8 eV. The larger ones among them had had about 50 to 65 starts on PET-MAD, where later ones have 112."], "formation_energy_eV": {"reaction": "Ru(solid) + 6 CH4(g) + 3 H2O(g) → Ru(acac)(CO)* + 11.5 H2(g)", "rev-vdW-DF2": 6.16, "r²SCAN+rVV10": 6.82, "optB88-vdW": 5.84, "RPBE": 8.63, "range": "2.79 eV, 41% of their mean size (0.98 eV without RPBE)", "signs": "agree"}, "in_rev-vdW-DF2": {"bonded": "Ru to 2 Ru and 2 Si; C to 1 Ru (×2)", "bonds_to_the_slab_Å": {"Ru1–Si(s)": [2.27, 2.41], "Ru1–Ru(s)": [2.85, 2.88], "C8–Ru(s)": [2.4], "C16–Ru(s)": [2.07]}, "own_bonds_Å": {"C2–C6": 1.5, "Ru1–O7": 2.19, "C6–O7": 1.26, "C6–C8": 1.46, "C8–C10": 1.45, "C10–C11": 1.5, "Ru1–O15": 2.08, "C10–O15": 1.27, "Ru1–C16": 1.99, "C16–O17": 1.18}, "bader_charge_e": -0.7, "bader_charges_e": {"Ru1": 0.13, "C2": -0.0, "C6": 0.83, "O7": -1.1, "C8": -0.15, "C10": 0.78, "C11": 0.0, "O15": -1.11, "C16": 0.74, "O17": -1.09}, "work_function_eV": {"clean": 5.13, "with_it": 4.7}, "d_band_centre_of_the_bonded_atoms_when_clean_eV": -1.32, "largest_move_of_a_slab_atom_Å": 0.24, "wavenumbers_cm-1": "55 65 85 92 108 110 138 146 161 169 177 210 224 230 254 272 376 391 431 439 474 518 560 604 660 835 902 926 977 986 993 1005 1158 1212 1333 1338 1357 1399 1405 1420 1421 1459 1533 1791 2937 2939 3002 3002 3041 3042 3049", "poses_and_their_eV_above_it_on_the_structures_mesh": [["Ru to 2 Ru and 2 Si; C to 1 Ru (×2)", 0.0], ["Ru to 2 Ru and 2 Si; C to 1 Ru", 0.21]], "structure_Å": "Ru1 0.00 0.00 1.75; C2 3.27 2.49 3.38; H3 3.59 3.45 2.93; H4 4.04 1.73 3.23; H5 3.15 2.65 4.47; C6 1.95 2.03 2.82; O7 1.70 0.80 2.88; C8 1.01 3.04 2.36; H9 1.33 4.06 2.60; C10 -0.37 2.79 2.70; C11 -1.20 3.89 3.30; H12 -2.27 3.74 3.07; H13 -0.87 4.88 2.96; H14 -1.08 3.85 4.39; O15 -0.93 1.65 2.61; C16 0.82 -1.80 1.99; O17 1.03 -2.42 2.97; Si(s) -1.51 -1.03 0.18; Si(s) 1.07 0.75 -0.11; Ru(s) -1.44 1.55 -0.20; Ru(s) 1.08 -1.92 -0.06; Ru(s) 1.00 3.27 -0.02"}, "run_times": ["a search for a fragment's poses with the learned potential PET-MAD (129 atoms): 1,066 s on 16 vCPUs (AMD EPYC).", "relaxations with a learned potential, and not DFT (129 atoms): 43 s on one shared H100.", "rev-vdW-DF2 relaxation of a slab, 5 runs (112 to 129 atoms): 51 to 1,729 s each on 16 vCPUs (AMD EPYC, Intel Xeon).", "rev-vdW-DF2 single point on a slab, with a search for lower electronic states, 3 runs (112 to 129 atoms): 32 to 483 s each on 16 vCPUs (AMD EPYC).", "r²SCAN+rVV10 single point on a slab, with a search for lower electronic states, 2 runs (112 to 129 atoms): 232 to 331 s each on 16 vCPUs (AMD EPYC).", "optB88-vdW single point on a slab, with a search for lower electronic states, 2 runs (112 to 129 atoms): 64 to 187 s each on 16 vCPUs (AMD EPYC, Intel Xeon).", "RPBE single point on a slab, with a search for lower electronic states, 2 runs (112 to 129 atoms): 51 to 62 s each on 16 vCPUs (AMD EPYC).", "rev-vdW-DF2 force constants of an adsorbate by finite differences in the DFT code, 3 runs (129 atoms): 889 to 1,382 s each on 16 vCPUs (AMD EPYC, Intel Xeon)."]}